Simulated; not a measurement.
{"formula": "NiAl2O4", "space_group": "Imma", "property": "effective masses", "method": {"name": "r²SCAN+U without spin–orbit coupling or phonons, as the bare bands' conductivity masses, averaged over each edge's carriers at 300 K", "program": "The DFT code and BoltzTraP2 26.3.1", "known_error": "We have no test on magnets, whose masses depend strongly on the functional and the U."}, "notes": ["A carrier's mass is the harmonic mean over directions.", "The distance to the next band is the least at one k-point, among the states within 0.1 eV of the edge.", "The moments are held in their order, which a real crystal may have lost at 300 K. Another order, even of nearly the same energy, can halve or double a heavy mass.", "Values are capped at 50 mₑ. A heavier mass is only rough, and the interpolation's noise can make it far too light.", "These masses can depend strongly on the U, and with the same U two codes differed by a quarter in one of our tests. Real carriers in such a crystal may hop as small polarons, which are left out.", "The remaining notes are on the crystal's structure and ground state.", "In our tests on oxides of divalent Mn or Ni, the gap in r²SCAN with a U was mostly too narrow, by up to 1.8 eV.", "r²SCAN+U can choose the wrong magnetic order, or give one to a crystal that really has none."], "caution": "The crystal's structure or ground state is in some doubt; see the notes after the results.", "values": {"electron_mass_mₑ": 2.7, "electron_masses_by_direction_mₑ": {"along a": 1.8, "along b": 1.9, "along c": 24}, "electron_density_of_states_mass_mₑ": 6.4, "effective_density_of_conduction_states_at_300_K_per_cm3": 4.1e+20, "distance_to_the_next_conduction_band_of_its_spin_eV": 0.0, "hole_mass_mₑ": 2.3, "hole_masses_by_direction_mₑ": {"along a": 0.86, "along b": 5.9, "along c": "over 50"}, "hole_density_of_states_mass_mₑ": 5.0, "effective_density_of_valence_states_at_300_K_per_cm3": 2.8e+20, "distance_to_the_next_valence_band_of_its_spin_eV": 0.07}, "structure": {"cell": {"a": 5.627, "b": 5.735, "c": 8.066}, "sites": [["Ni", "4c", 0.25, 0.25, 0.25], ["Al", "4a", 0, 0, 0], ["Al", "4e", 0, 0.25, 0.6328], ["O", "8h", 0, 0.0029, 0.7662], ["O", "8i", 0.2347, 0.25, 0.9961]], "relaxed_in": "r²SCAN+U (U = 2.4 eV on Ni)", "starting_structure": "a calculated one from the Alexandria database"}, "ground_state": {"method": "r²SCAN+U", "program": "dft", "energy_above_hull_meV_per_atom": 20, "magnetic_order": "antiferromagnetic"}, "notes_on_the_results": {"notes": ["Holes: 0.86 mₑ along a, 5.88 along b and 5000 along c, with a harmonic mean of 2.26. Their density-of-states mass, with all bands and valleys, is 4.98 mₑ. At the edge's own wavevector, the next band of its spin lies 0.13 eV lower. Among the states within 0.1 eV of the edge, that vertical distance falls to about 0.07 eV.", "The magnetic cell is twice as large as the crystal's primitive cell. That folds the bands, so the next band can be the same one, brought from another wavevector.", "The remaining notes are on the crystal's structure and ground state.", "The crystal lies 20 meV per atom above another structure of this formula, one from OQMD in space group P4_122."]}, "run_times": {"this_property": ["r²SCAN+U single point with band energies, 7 runs (28 atoms, 150 k-points, spin-polarised): from 15 s (bands at 2 k-points) to 53 s (bands at 320 k-points) on 16 vCPUs (AMD EPYC), summing to 4.1 min.", "BoltzTraP2, band interpolation and Boltzmann transport (28 atoms, 16 bands, 600 irreducible k-points): 24 s on 4 vCPUs (AMD EPYC).", "Together these used 67 vCPU-minutes."]}}